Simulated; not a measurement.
{"formula": "MgCrF6", "space_group": "P312", "property": "band gap", "method": {"name": "HSE06, without phonons or spin–orbit coupling", "program": "dft", "known_error": "In our tests on 44 magnetic insulators of 3d metals, HSE06 missed the measured gap, mostly an edge of absorption, by 0.7 eV on average, and was usually too wide."}, "notes": ["Whether the gap is direct is judged in the zone of the magnetic cell, which is twice as large as the crystal's primitive cell and folds its bands.", "Excitations within a partly filled d shell can absorb light far below this gap.", "The remaining notes are on the crystal's structure and ground state.", "r²SCAN+U can choose the wrong magnetic order, or give one to a crystal that really has none."], "caution": "The crystal's structure or ground state is in some doubt; see the notes after the results.", "structure": {"cell": {"a": 4.783, "c": 4.504}, "sites": [["Mg", "1a", 0, 0, 0], ["Cr", "1d", "1/3", "2/3", 0.5], ["F", "6l", 0.0294, 0.352, 0.2614]], "relaxed_in": "r²SCAN+U (U = 1 eV on Cr)", "starting_structure": "a calculated one from the Alexandria database"}, "values": {"band_gap_eV": 3.14, "gap_type": "indirect", "least_direct_gap_eV": 3.21, "sizes_of_the_largest_moments_within_atomic_spheres_μB": {"Cr": 1.64}}, "ground_state": {"method": "r²SCAN+U", "program": "dft", "energy_above_hull_meV_per_atom": 21, "band_gap_eV": 1.06, "magnetic_order": "antiferromagnetic", "kind_of_order_is_decided_in_this_method": false}, "notes_on_the_results": {"notes": ["The remaining notes are on the crystal's structure and ground state.", "The crystal lies 21 meV per atom above another structure of this formula, a measured one (COD 1525281) in space group R-3.", "The magnetic order is undecided, since the lowest states are too close to rank with confidence.", "The gap depends on the order: in r²SCAN+U and on the same k-points, another state, with a net moment of 2.0 μB per formula unit, has a gap that is 0.18 eV narrower."]}, "run_times": {"this_property": ["HSE06 single point with band energies (16 atoms, 48 k-points, bands at 2 k-points, spin-polarised): 48 s on 16 vCPUs (AMD EPYC)."]}}